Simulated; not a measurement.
{"title": "The residual resistivity of ZrN (rock salt) with vacancies on sites of Zr, 5.8 for each 100 of all its sites, which is 12% of its Zr sites", "composition, at.%": {"Zr": 46.9, "N": 53.1}, "the perfect crystal": "ZrN (rock salt), Fm-3m (225)", "series": ["The residual resistivity of ZrN (rock salt) with vacancies on sites of Zr", "The residual resistivity of ZrN (rock salt) with defects, about 6 for each 100 of all the crystal's sites", "The residual resistivity of nitrides with vacancies on sites of the other element, about 6 for each 100 of all the crystal's sites"], "method": "The Kubo–Greenwood formula, summed by our own script on the levels and velocities of plane-wave PAW DFT in VASP 6.6.1, in r²SCAN, PBEsol and LDA, all on structures that PBEsol relaxed at 520 eV on 2×2×2 k-points. Each method has one self-consistent run on each cell, on 8 other inequivalent k-points, at 400 eV, with a Gaussian smearing of 0.1 eV and the PBE PAW datasets N and Zr_sv. The runs have no spin, and no moments were tried. A periodic cell conducts perfectly by itself, so each one's conductivity, as a mean over directions, was summed with an added scattering rate η of 0.1 to 0.5 eV (a Lorentzian's half width), and fitted to 1/(ρ + aη) + cη. The result is the cells' mean ρ, and the extrapolation is our own. The atoms are at rest, so it leaves out phonons, as well as grain boundaries, surfaces, spin–orbit coupling and localisation beyond the cell.", "structures found by": "Three supercells of different shapes each had 104 Zr and 104 N sites. In each, 12 random Zr atoms were taken out. Each cell was shaken and relaxed on the learned potential PET-MAD, and PBEsol then relaxed its atoms and its cell. The disorder is frozen in, and wasn't annealed. We didn't calculate whether the crystal would hold so much, or would hold it in this form, so a real film may instead have other defects, clusters or a second phase.", "our tests": "We compared about 680 of our results with about 3 defects for each 100 sites, in PBEsol, with the dilute limit by another method and program, which they needn't match exactly. In hosts with ample carriers, about 530 defects with no spin gave a median of 0.99 times that limit, with four fifths between 0.78 and 1.22 times, and all between 0.3 and 2.5. Another 70 weak scatterers, whose limit is under 5 µΩ·cm, gave 0.8 to 2.3 times, and 34 that were run with spin 0.2 to 1.9. In semimetals and other hosts with few carriers, 46 gave 0.1 to 3.3 times. That leaves out the cases that we call unresolved and ten whose guests lay in another place, and no larger amount was compared. The functionals share these errors, so their spread is no bound on them.", "lab check": "This method narrowly passed its lab check on crystals. r²SCAN (or PBEsol, for three with moments) was off by a factor of 1.32 on average, where our limit for passing is 1.35, against the measured residual resistivities of 21 crystals with 2 to 26% of vacancies or solutes. It gave 0.6 to 1.3 times the measured value, but 3.5 times for one nitride whose perfect crystal is unstable. It put in the right order all ten pairs that differ only in amount, and whose measured values differ by over 20%. None had interstitials or exchanged atoms, and none was of NiAl, TiN, Ru, Mo, Rh or Ir.", "results": {"r²SCAN": {"the residual resistivity, in µΩ·cm": 64.4, "the same from each cell alone, µΩ·cm": [58.5, 81.5, 53.2], "the same from η of 0.2 to 0.6 eV, µΩ·cm": 69.1, "the same for the perfect crystal, which should give zero, µΩ·cm": 0.1, "states at the Fermi level, per eV and atom": 0.23, "the perfect crystal's states there": 0.31}, "PBEsol": {"the residual resistivity, in µΩ·cm": 63.6, "the same from each cell alone, µΩ·cm": [55.9, 81.7, 53.2], "the same from η of 0.2 to 0.6 eV, µΩ·cm": 67.8, "the same for the perfect crystal, which should give zero, µΩ·cm": 0.1, "states at the Fermi level, per eV and atom": 0.24, "the perfect crystal's states there": 0.32}, "LDA": {"the residual resistivity, in µΩ·cm": 63.4, "the same from each cell alone, µΩ·cm": [55.7, 81.7, 52.9], "the same from η of 0.2 to 0.6 eV, µΩ·cm": 67.7, "the same for the perfect crystal, which should give zero, µΩ·cm": 0.1, "states at the Fermi level, per eV and atom": 0.24, "the perfect crystal's states there": 0.32}}, "the methods' range, as % of their mean": 2, "the resistivity over the number of defects for each 100 of all the sites, µΩ·cm": {"r²SCAN": 11, "PBEsol": 11, "LDA": 11}, "each element's rough share of the states at the Fermi level within the atoms' spheres, in r²SCAN, %": {"Zr": 81, "N": 19}, "the relaxed cells, in PBEsol": {"density, g/cm³": 6.73, "the perfect crystal's density, g/cm³": 7.4, "swelling over the perfect crystal with as many sites, % by volume (unsure by 0.5 points or more)": -1.1, "the largest principal strain of any cell against the perfect crystal, at equal volumes, % (unsure by up to 2 points)": 0.4, "rms move of the atoms from their sites, Å": 0.13, "shortest and typical distance from an atom of the first element to the nearest of the second, Å": {"Zr–Zr": [3.03, 3.13], "Zr–N": [1.93, 2.19], "N–N": [2.87, 3.08]}}, "the first cell": {"vectors, Å": [[6.807, -9.053, 6.829], [-11.341, -6.782, 0.004], [4.539, -6.779, -11.369]], "atoms, Å": [["N", -2.29, -18.12, -4.55], ["N", -2.27, -9.02, -9.07], ["N", 6.69, -15.83, -2.25], ["N", 9.07, -13.53, -2.26], ["N", -0.01, -18.1, -2.29], ["N", 2.27, -11.29, -6.83], ["N", 4.53, -9.04, -6.84], ["N", -4.53, -13.53, -6.82], ["N", -0.02, -15.83, -4.52], ["N", 2.24, -13.54, -4.54], ["N", 4.52, -11.29, -4.56], ["N", -4.51, -15.82, -4.55], ["N", 2.24, -15.81, -2.25], ["N", 4.55, -13.58, -2.25], ["N", 6.82, -11.33, -2.24], ["N", -2.26, -15.9, -2.25], ["N", -4.55, -9.02, -6.98], ["N", 4.54, -15.83, 0.04], ["N", 6.79, -13.59, 0.03], ["N", -2.27, -18.11, 0.0], ["N", -2.28, -11.28, -6.85], ["N", 0.02, -9.03, -6.94], ["N", 2.26, -6.79, -6.73], ["N", -6.78, -11.3, -6.8], ["N", -2.28, -13.55, -4.66], ["N", -0.03, -11.37, -4.53], ["N", 2.36, -9.04, -4.58], ["N", 4.56, -6.75, -4.55], ["N", -4.52, -11.36, -4.53], ["N", 0.07, -13.52, -2.25], ["N", 2.24, -11.3, -2.28], ["N", 4.55, -9.04, -2.29], ["N", -4.6, -13.54, -2.27], ["N", 0.02, -15.8, 0.03], ["N", 2.26, -13.56, -0.09], ["N", 4.54, -11.31, 0.04], ["N", -4.5, -15.8, 0.0], ["N", -4.52, -6.87, -4.54], ["N", 4.64, -13.54, 2.29], ["N", 6.79, -11.28, 2.29], ["N", -2.22, -15.84, 2.3], ["N", -2.24, -9.01, -4.77], ["N", 0.0, -6.7, -4.53], ["N", 2.3, -4.53, -4.56], ["N", -6.94, -9.04, -4.71], ["N", -2.28, -11.22, -2.48], ["N", 0.12, -9.04, -2.1], ["N", 2.22, -6.79, -2.25], ["N", -6.82, -11.4, -2.25], ["N", -2.25, -13.7, 0.18], ["N", 0.07, -11.3, 0.0], ["N", 2.28, -9.05, -0.11], ["N", 4.56, -6.78, 0.0], ["N", -4.61, -11.32, -0.01], ["N", -0.07, -13.56, 2.3], ["N", 2.26, -11.24, 2.28], ["N", 4.71, -9.02, 2.11], ["N", -4.53, -13.57, 2.27], ["N", -6.73, -6.71, -2.29], ["N", 2.28, -13.51, 4.67], ["N", 4.51, -11.39, 4.54], ["N", -4.41, -15.83, 4.56], ["N", -4.51, -9.1, -2.04], ["N", -2.28, -6.71, -2.28], ["N", -0.03, -4.53, -2.27], ["N", -9.17, -9.05, -2.26], ["N", -2.25, -8.91, 0.22], ["N", -0.02, -6.8, 0.0], ["N", 2.25, -4.54, -0.1], ["N", -6.8, -9.09, 0.12], ["N", -2.26, -11.33, 2.43], ["N", -0.11, -9.06, 2.33], ["N", 2.28, -6.84, 2.29], ["N", -6.7, -11.34, 2.28], ["N", -2.22, -13.6, 4.56], ["N", 0.04, -11.3, 4.47], ["N", 2.11, -9.04, 4.74], ["N", 4.53, -6.73, 4.53], ["N", -0.01, -18.12, -6.81], ["N", -6.77, -4.64, -0.04], ["N", 6.91, -18.08, -4.56], ["N", 9.08, -15.84, -4.53], ["N", 0.0, -20.37, -4.55], ["N", -4.51, -6.83, -0.02], ["N", -2.28, -4.53, -0.01], ["N", 0.01, -2.27, 0.0], ["N", -9.04, -6.8, -0.01], ["N", -4.55, -9.07, 2.31], ["N", -2.26, -6.8, 2.29], ["N", -0.1, -4.54, 2.26], ["N", -4.53, -15.74, -9.1], ["N", 2.26, -15.83, -6.79], ["N", 4.56, -13.57, -6.81], ["N", 6.8, -11.34, -6.72], ["N", -2.28, -15.82, -6.79], ["N", 2.17, -18.1, -4.55], ["N", 4.51, -15.72, -4.52], ["N", 6.8, -13.59, -4.54], ["N", -2.26, -13.57, -9.14], ["N", -0.01, -11.29, -9.11], ["N", 2.27, -9.14, -9.11], ["N", -6.69, -13.56, -9.09], ["N", -4.54, -11.28, -9.1], ["N", -0.02, -13.55, -6.78], ["Zr", 6.84, -13.68, -6.9], ["Zr", 2.33, -20.34, -4.56], ["Zr", 6.89, -15.87, -4.51], ["Zr", 9.06, -13.69, -4.56], ["Zr", -0.03, -13.58, -9.08], ["Zr", 2.22, -11.33, -9.08], ["Zr", 4.54, -9.03, -9.1], ["Zr", -2.35, -18.07, -6.86], ["Zr", -0.01, -15.84, -6.78], ["Zr", 2.25, -13.56, -6.78], ["Zr", 4.59, -11.3, -6.88], ["Zr", -0.08, -18.1, -4.54], ["Zr", 2.26, -15.85, -4.54], ["Zr", 4.55, -13.53, -4.54], ["Zr", 6.83, -11.3, -4.49], ["Zr", -0.05, -20.4, -2.28], ["Zr", 2.32, -18.09, -2.37], ["Zr", 4.48, -15.86, -2.33], ["Zr", 6.84, -13.65, -2.23], ["Zr", -4.47, -13.52, -9.13], ["Zr", -2.25, -11.24, -9.17], ["Zr", -0.02, -8.99, -9.17], ["Zr", -4.55, -15.84, -6.87], ["Zr", -2.27, -13.56, -6.85], ["Zr", -0.02, -11.23, -6.83], ["Zr", 2.24, -9.0, -6.84], ["Zr", 4.52, -6.79, -6.86], ["Zr", -2.28, -15.8, -4.51], ["Zr", -0.09, -13.56, -4.47], ["Zr", 2.19, -11.25, -4.56], ["Zr", 4.6, -9.05, -4.55], ["Zr", -2.28, -18.11, -2.27], ["Zr", -0.02, -15.78, -2.25], ["Zr", 2.28, -13.53, -2.3], ["Zr", 4.56, -11.3, -2.26], ["Zr", 0.05, -18.08, -0.01], ["Zr", 2.27, -15.83, 0.13], ["Zr", 4.48, -13.57, 0.09], ["Zr", 6.8, -11.3, 0.0], ["Zr", -4.53, -11.24, -6.8], ["Zr", -2.27, -9.02, -6.8], ["Zr", 0.02, -6.83, -6.81], ["Zr", 2.29, -4.57, -6.82], ["Zr", -4.46, -13.57, -4.47], ["Zr", -2.26, -11.09, -4.53], ["Zr", 2.24, -6.82, -4.51], ["Zr", -4.47, -15.78, -2.26], ["Zr", -0.26, -11.24, -2.21], ["Zr", 2.22, -9.09, -2.33], ["Zr", 4.52, -6.79, -2.27], ["Zr", -2.23, -15.83, -0.01], ["Zr", -0.03, -13.52, 0.01], ["Zr", 2.3, -11.28, 0.1], ["Zr", 4.49, -9.03, 0.0], ["Zr", -2.24, -18.09, 2.34], ["Zr", 0.12, -15.88, 2.31], ["Zr", 4.44, -11.19, 2.31], ["Zr", -6.74, -11.17, -4.48], ["Zr", -2.31, -6.99, -4.5], ["Zr", 0.01, -4.49, -4.54], ["Zr", -4.36, -11.17, -2.27], ["Zr", -0.05, -6.94, -2.31], ["Zr", 2.29, -4.47, -2.32], ["Zr", -4.4, -13.51, -0.05], ["Zr", -0.03, -9.09, 0.07], ["Zr", 2.26, -6.81, 0.09], ["Zr", -4.53, -15.82, 2.32], ["Zr", -2.24, -13.53, 2.31], ["Zr", 0.09, -11.3, 2.23], ["Zr", 4.45, -6.85, 2.3], ["Zr", -2.14, -15.89, 4.57], ["Zr", 0.12, -13.5, 4.53], ["Zr", 2.29, -11.18, 4.49], ["Zr", -4.53, -7.09, -2.36], ["Zr", -2.38, -4.52, -2.37], ["Zr", -0.09, -2.19, -2.27], ["Zr", -6.88, -11.29, 0.01], ["Zr", -4.46, -9.14, 0.0], ["Zr", -2.28, -6.83, -0.04], ["Zr", 0.03, -4.53, 0.03], ["Zr", -4.48, -11.33, 2.27], ["Zr", -2.29, -9.1, 2.31], ["Zr", 0.11, -6.82, 2.29], ["Zr", -4.59, -13.62, 4.56], ["Zr", -2.2, -11.32, 4.65], ["Zr", 0.0, -9.09, 4.58], ["Zr", -9.06, -9.09, 0.0], ["Zr", -6.75, -6.91, -0.06], ["Zr", -4.56, -4.44, 0.01], ["Zr", -2.23, -2.16, 0.01], ["Zr", 11.27, -15.84, -4.54], ["Zr", -6.84, -9.11, 2.31]]}, "run_times": ["relaxations with the learned potential PET-MAD, and not DFT, 4 runs (196 to 208 atoms): 22 to 53 s each on 4 vCPUs (AMD EPYC).", "PBEsol relaxation, in VASP, 4 runs (196 to 208 atoms): 1,912 to 3,698 s each on 32 vCPUs (AMD EPYC, Intel Xeon).", "r²SCAN single point with optical matrix elements, in VASP, 6 runs (196 to 208 atoms): 1,611 to 3,166 s each on 32 vCPUs (AMD EPYC, Intel Xeon).", "PBEsol single point with optical matrix elements, in VASP, 6 runs (196 to 208 atoms): 1,646 to 2,179 s each on 32 vCPUs (AMD EPYC, Intel Xeon).", "LDA single point with optical matrix elements, in VASP, 6 runs (196 to 208 atoms): 1,327 to 2,506 s each on 32 vCPUs (AMD EPYC, Intel Xeon)."]}